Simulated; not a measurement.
{"subject": "InGaZnO₄ with Lu on 6.25% of the Zn sites (7.7×10²⁰ cm⁻³)", "series": ["Dopants on 6.25% of the Zn sites of InGaZnO₄ (7.7×10²⁰ cm⁻³)", "Lu on Zn in InGaZnO₄"], "host": {"name": "InGaZnO₄", "space_group": "R3m", "conventional_vectors_ang": {"a": [-1.655, 2.867, 0.0], "b": [3.311, 0.0, 0.0], "c": [0.0, 0.0, -25.765]}, "about": "Its lattice was relaxed beforehand in our DFT code, with r²SCAN. It's a crystal with its Ga and Zn in separate layers. Real IGZO has those mixed, and in transistors is mostly amorphous.", "conduction_edge_at": "Γ", "valence_edge_at": "0.33 of the way from Γ to Z"}, "cell": {"about": "One neutral dopant in a periodic cell with the undoped lattice, so the dopants form an ordered array, all of them substitutional, with no pairs, clusters or compensating defects. It doesn't show whether so much can be dissolved, or how much of it would be active in a real sample. In particular, one neutral dopant can't form a negative DX centre by taking another's electron.", "formula": "Zn15In16Ga16O64Lu", "nearest_dopants_apart_ang": 11.5, "vectors_ang": [[-6.621, 3.823, 8.588], [6.621, 3.823, 8.588], [0.0, 7.646, -8.588]]}, "structure": {"method": "r²SCAN in VASP 6.6.1 (our patched build), on a k-mesh of 3×3×3, through Γ, with our own optimiser. PBEsol first relaxed 6 starts with no symmetry in a cell of 63 atoms: the dopant on its site, with its neighbours moved out or in, with a bond broken in either of two ways, and shaken. r²SCAN then relaxed the lowest few there, each with the symmetry that it nearly had, and the best once more with no symmetry and a bond stretched. The lowest, and up to three others that might be lower at this concentration, were then relaxed in this cell. A form with less symmetry is taken only if it's lower by about 0.03 eV. In r²SCAN, a dopant whose valence differs from the replaced atom's began with a moment, and unless one is given lost it, or was lower without it. A hybrid's own relaxation, which wasn't run, might trap a carrier that this leaves free.", "site": "Zn site, beside 4 O", "point_group": "3m", "keeps_the_site's_symmetry": true, "dopant's_move_ang": 0.04, "bonds_ang": ["O 2.075", "O 2.081", "O 2.081", "O 2.081"], "the_replaced_atom's_bonds_ang": ["O 1.969", "O 1.993", "O 1.993", "O 1.993"], "atoms_near_the_dopant_ang": ["Lu 0.000 0.000 0.000", "O 0.000 0.000 -2.075", "O 1.743 -1.007 0.528", "O -1.744 -1.007 0.528", "O 0.000 2.013 0.528", "O 0.000 0.000 2.350", "Ga 1.690 -0.976 2.542", "Ga -1.690 -0.976 2.542", "Ga 0.000 1.951 2.542", "Zn 1.694 2.928 -0.055", "Zn -1.689 -2.931 -0.055", "Zn -1.694 2.928 -0.055", "Zn -3.383 0.002 -0.055", "Zn 1.689 -2.931 -0.054", "Zn 3.383 0.002 -0.055", "In 1.672 -0.965 -3.135", "In -1.672 -0.965 -3.135", "In 0.000 1.930 -3.135", "O 0.000 -3.812 0.518", "O 3.301 1.906 0.518", "O -3.302 1.906 0.518", "O 1.643 2.853 -2.014", "O -1.649 -2.849 -2.014", "O -1.643 2.853 -2.014", "O -3.292 -0.004 -2.014", "O 1.649 -2.849 -2.014", "O 3.292 -0.004 -2.014", "O -1.660 -2.872 2.481", "O 1.657 2.874 2.481", "O -3.318 -0.002 2.481", "O -1.657 2.874 2.481", "O 1.660 -2.872 2.481", "O 3.318 -0.002 2.481"]}, "lattice_strain": {"method": "r²SCAN in VASP 6.6.1 (our patched build): the doped cell's stress, less the undoped cell's and corrected for the plane waves' cutoff and the forces left on its atoms, over the host's stiffness. This is the strain that would free the cell, to first order, averaged over the dopant's orientations. It includes the free carriers' own effect. The bands below are at the undoped lattice, and the gap's further change is the undoped host's under this strain, in r²SCAN.", "known_error": "Against measured lattices, for 17 dopants in Si, Ge, diamond, GaAs, GaSb and two oxides, the median error in the strain over the dopants' density was 0.25 Å³, or 9%, with every sign right, which passed our check. In those oxides, Nb's in SrTiO₃ was 1% too large, and Sn's in In₂O₃ 37% too small. It has no layered host.", "mean_linear_strain_percent": 0.294, "by_axis_percent": {"across c": 0.219, "along c": 0.442}, "linear_strain_over_the_dopants'_density_ang3": 3.83, "gap's_further_change_eV": -0.038}, "bands": {"method": "Each method is a self-consistent run in VASP 6.6.1 (our patched build) on the structure above, with a Gaussian smearing of 0.08 eV and no spin–orbit coupling. Our own script unfolds its orbitals by projecting them on the host's Bloch states. A doped cell's band edge is where most of the weight of the host's edge state has gone, so the dopant's own states may lie in the gap beyond it. Where the dopant splits degenerate states, an edge or valley is the mean of those that fold onto one k-point of the cell. Changes are from the same cell with no dopant, and an edge's own shift is against the mean potential at the cores of the host's atoms beyond the dopant's neighbours. A share on an atom is that of the weight within all the atoms' spheres. Carriers count as free where over half of their orbital (or 35%, if that gives a whole number of them) lies on the host's few states nearest the edge, or nearly all on its nearest dozen, and the edge itself holds some. Two filled orbitals that share one such state evenly count as one. The plane waves reach 430 eV, with the PAW files Ga_d_GW, In_d_GW, Lu_3, O_GW and Zn_GW. The undoped host's Fermi surface for that many carriers comes from fine k-meshes of its primitive cell, in the same method, at 0 K, and gives the rigid bands' values. The unfolded band's shift and slope at one pair of k-points then give the values with the dopant, and those with the same carriers in a uniform background in its place. Those points lie away from the array's Bragg planes, on HSE06's surface for the nearest of 0.5, 1, 2 or 3 carriers in the cell. An ordered array also slows an orbital just by mixing in the host's states that it folds nearby, as a random alloy wouldn't. So the slope is divided by that which the same mixture of up to 14 of the nearest would have in the rigid bands. The Fermi level and the edges keep the array's repulsion between those states, except among nearly level ones, whose mean is taken. The optical mass is ne²/ε₀ωp², with ωp unscreened, so a measured plasma edge lies lower by about √ε∞. It has no enhancement by phonons. None of these functionals has the carriers' dynamical screening, which narrows a real doped crystal's gap, and only the hybrid has part of their exchange. The absorption edge is the lowest vertical transition that the carriers don't block, whether or not it's allowed, with no excitons or band tails. The band that holds no carriers is taken to shift as its edge does. The array folds host states near the conduction edge onto each other, and the dopant's self-consistent potential mixes them. The scattering potential is the root-mean-square matrix element between those that first become nearly level, about 1.09 eV from the edge and 0.60 Å⁻¹ apart, times the cell's volume. Where a second band is nearly level at the same wavevector, the mean includes the element with it too, which may be zero by symmetry. In the Born approximation the rate of scattering between them goes as its square. It isn't a mobility, and says nothing of scattering between other states. It's left out where the dopant mixes them strongly with further levels.", "known_error": "The masses missed our check against measured plasma energies: for 10 pairs of host and dopant, HSE06's median error was 32%, and the meta-GGAs' 19 to 34%. In HSE06, Mo in In₂O₃ got no mass, and counts as a miss. P in Ge was within 1%, Sn in In₂O₃ about 10% too light, C in GaAs 45% too heavy, and Nb in SrTiO₃ 65% too light. Two labs' masses for Al in ZnO themselves differ by a factor of 1.8. The rise of the absorption edge, or of the Fermi level over the valence edge, missed our check: for 10 donors in oxides and GaN, HSE06's was always above the measured one, by a median of 0.24 eV, or 82%, and the meta-GGAs' by 0.23 to 0.29 eV. It had the right order in 39 of the 41 pairs of one lab's samples that differ by over 0.05 eV. The gap's narrowing by carriers missed our check: for Si in β-Ga₂O₃ and Zn in GaAs, HSE06 gave only about 12% of that inferred from measurements, and the meta-GGAs about 5%. In our tests on F in ZnO and Al in Si, a cutoff of 620 eV with finer grids moved the meta-GGAs' change of gap, Fermi level and mass by at most 1%. For Al in 54 atoms of Si, a finer k-mesh moved HSE06's by 3%, 1% and under 1%. The array's shape matters. For 147 dopants in two shapes of cell, scaled to one concentration, r²SCAN's change of gap differed by a median of 0.012 eV (28% of it), and for one in ten by over 0.04 eV, or more than its own size. Between two shapes of cell, for 120 donors and acceptors in r²SCAN, the dopant's effect on the Fermi level differed by a median of 0.006 eV (2% of its depth), and for one in ten by over 0.04 eV (9%). Its effect on the mass differed by under 4% of the mass for nine in ten.", "r²SCAN, a meta-GGA": {"k_mesh": "3×3×3, through Γ", "spin": "It was run without spin.", "outcome": "Each dopant gives 1 free electron to the host's conduction band, or 7.7×10²⁰ cm⁻³.", "undoped_gap_eV": 1.746, "gap_change_eV": 0.071, "conduction_edge": {"shift_eV": -0.005, "weight_kept_percent": 99, "on_the_dopant_percent": 0.8}, "valence_edge": {"shift_eV": -0.076, "weight_kept_percent": 86, "on_the_dopant_percent": 0.3}, "free_electrons": {"with_the_dopant": {"fermi_level_above_the_conduction_edge_eV": 0.988, "fermi_level_above_the_valence_edge_eV": 2.805, "absorption_edge's_rise_eV": 1.06, "optical_mass_in_electron_masses": 0.393, "unscreened_plasma_energy_eV": 1.64}, "undoped_in_a_uniform_background": {"gap_change_eV": -0.001, "fermi_level_above_the_conduction_edge_eV": 1.003, "absorption_edge's_rise_eV": 1.003, "optical_mass_in_electron_masses": 0.389, "unscreened_plasma_energy_eV": 1.65}, "undoped_with_rigid_bands": {"fermi_level_above_the_conduction_edge_eV": 1.0, "absorption_edge's_rise_eV": 1.001, "optical_mass_in_electron_masses": 0.39, "optical_mass_by_axis": {"across c": 0.388, "along c": 0.394}, "unscreened_plasma_energy_eV": 1.65, "states_at_the_fermi_level_per_eV_cm3": 1.5e+21}}, "band_at_the_fermi_surface": {"slope_over_the_undoped_band's": 0.99, "with_only_the_seven_nearest_put_down_to_the_array": 0.99, "with_the_array's_own_slowing": 0.99, "weight_kept_percent": 99, "on_the_dopant_percent": 0.5, "mostly_in_its_shell": "s", "on_the_replaced_atom_when_undoped_percent": 0.5}, "scattering_potential_for_electrons_eV_ang3": 8.0}, "TASK, a meta-GGA made for band gaps": {"k_mesh": "3×3×3, through Γ", "spin": "It was run without spin.", "outcome": "Each dopant gives 1 free electron to the host's conduction band, or 7.7×10²⁰ cm⁻³.", "undoped_gap_eV": 2.672, "gap_change_eV": 0.048, "conduction_edge": {"shift_eV": -0.032, "weight_kept_percent": 99, "on_the_dopant_percent": 0.7}, "valence_edge": {"shift_eV": -0.08, "weight_kept_percent": 87, "on_the_dopant_percent": 0.3}, "free_electrons": {"with_the_dopant": {"fermi_level_above_the_conduction_edge_eV": 0.911, "fermi_level_above_the_valence_edge_eV": 3.632, "absorption_edge's_rise_eV": 0.962, "optical_mass_in_electron_masses": 0.402, "unscreened_plasma_energy_eV": 1.62}, "undoped_in_a_uniform_background": {"gap_change_eV": -0.023, "fermi_level_above_the_conduction_edge_eV": 0.925, "absorption_edge's_rise_eV": 0.905, "optical_mass_in_electron_masses": 0.398, "unscreened_plasma_energy_eV": 1.63}, "undoped_with_rigid_bands": {"fermi_level_above_the_conduction_edge_eV": 0.918, "absorption_edge's_rise_eV": 0.921, "optical_mass_in_electron_masses": 0.401, "optical_mass_by_axis": {"across c": 0.396, "along c": 0.413}, "unscreened_plasma_energy_eV": 1.62, "states_at_the_fermi_level_per_eV_cm3": 1.5e+21}}, "band_at_the_fermi_surface": {"slope_over_the_undoped_band's": 1.0, "with_only_the_seven_nearest_put_down_to_the_array": 1.0, "with_the_array's_own_slowing": 0.99, "weight_kept_percent": 99, "on_the_dopant_percent": 0.5, "on_the_replaced_atom_when_undoped_percent": 0.5}, "scattering_potential_for_electrons_eV_ang3": 11.0}, "LAK, a meta-GGA made for gaps and bonding": {"k_mesh": "3×3×3, through Γ", "spin": "It was run without spin.", "outcome": "Each dopant gives 1 free electron to the host's conduction band, or 7.7×10²⁰ cm⁻³.", "undoped_gap_eV": 1.978, "gap_change_eV": 0.079, "conduction_edge": {"shift_eV": 0.002, "weight_kept_percent": 99, "on_the_dopant_percent": 0.9}, "valence_edge": {"shift_eV": -0.076, "weight_kept_percent": 87, "on_the_dopant_percent": 0.3}, "free_electrons": {"with_the_dopant": {"fermi_level_above_the_conduction_edge_eV": 0.959, "fermi_level_above_the_valence_edge_eV": 3.015, "absorption_edge's_rise_eV": 1.04, "optical_mass_in_electron_masses": 0.396, "unscreened_plasma_energy_eV": 1.63}, "undoped_in_a_uniform_background": {"gap_change_eV": 0.01, "fermi_level_above_the_conduction_edge_eV": 0.973, "absorption_edge's_rise_eV": 0.984, "optical_mass_in_electron_masses": 0.393, "unscreened_plasma_energy_eV": 1.64}, "undoped_with_rigid_bands": {"fermi_level_above_the_conduction_edge_eV": 0.971, "absorption_edge's_rise_eV": 0.973, "optical_mass_in_electron_masses": 0.393, "optical_mass_by_axis": {"across c": 0.39, "along c": 0.399}, "unscreened_plasma_energy_eV": 1.64, "states_at_the_fermi_level_per_eV_cm3": 1.5e+21}}, "band_at_the_fermi_surface": {"slope_over_the_undoped_band's": 0.99, "with_only_the_seven_nearest_put_down_to_the_array": 0.99, "with_the_array's_own_slowing": 0.99, "weight_kept_percent": 99, "on_the_dopant_percent": 0.6, "mostly_in_its_shell": "s", "on_the_replaced_atom_when_undoped_percent": 0.5}, "scattering_potential_for_electrons_eV_ang3": 8.0}, "no_result": {"HSE06": "It wasn't run in this cell."}, "agreement": "The methods agree on the number of free carriers. At the undoped lattice the gap widens in r²SCAN, TASK and LAK. Against the rigid bands', the optical mass changes by no more than 8% in r²SCAN, TASK and LAK."}, "run_times": ["PBEsol relaxation of a doped cell in VASP, 6 runs (63 atoms): 344 to 590 s each on 8 vCPUs (AMD EPYC).", "r²SCAN relaxation of a doped cell in VASP, 3 runs (63 to 112 atoms): 2,144 to 5,333 s each on 32 vCPUs (AMD EPYC, Intel Xeon).", "r²SCAN bands of the doped cell in VASP (112 atoms): 1,154 s on 32 vCPUs (AMD EPYC).", "r²SCAN bands of the undoped cell in VASP (112 atoms): 1,329 s on 32 vCPUs (Intel Xeon).", "r²SCAN bands of the undoped cell with carriers in a uniform background in VASP (112 atoms): 1,928 s on 32 vCPUs (AMD EPYC).", "TASK bands of the doped cell in VASP (112 atoms): 2,019 s on 32 vCPUs (Intel Xeon).", "TASK bands of the undoped cell in VASP (112 atoms): 3,031 s on 32 vCPUs (AMD EPYC).", "TASK bands of the undoped cell with carriers in a uniform background in VASP (112 atoms): 2,335 s on 32 vCPUs (AMD EPYC).", "LAK bands of the doped cell in VASP (112 atoms): 1,907 s on 32 vCPUs (Intel Xeon).", "LAK bands of the undoped cell in VASP (112 atoms): 1,080 s on 32 vCPUs (Intel Xeon).", "LAK bands of the undoped cell with carriers in a uniform background in VASP (112 atoms): 1,717 s on 32 vCPUs (AMD EPYC).", "r²SCAN stress of the doped cell in VASP (112 atoms): 1,616 s on 32 vCPUs (AMD EPYC).", "r²SCAN stress of the undoped cell in VASP (112 atoms): 1,818 s on 32 vCPUs (AMD EPYC)."]}